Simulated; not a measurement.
{"formula": "Cs2AmO4", "space_group": "I4/mmm", "property": "orbital make-up of the electronic states", "method": {"name": "r²SCAN, with Löwdin's projections of the states", "program": "our DFT code", "known_error": "In our tests on 61 crystals, our DFT code and VASP agreed within 0.05 eV on a centre and 1 point on a share nine times in ten, but another choice of orbitals often changes a share by 10 to 60% of itself, and typically moves a centre by 0.1 eV, or by 0.3 for an early metal's d and 0.7 for a metal's p."}, "notes": ["Our DFT code projects the states on free atoms' orbitals, made orthogonal by Löwdin's method, and our own script averages over energy, so counts and shares are approximate.", "A shell's centre is the mean energy of the middle 80% of its filled states, over all its element's atoms, and its marks are the means around their 10% and 90% points. Its count includes its share of the bonds, so a formally empty shell has one too.", "What a shell has below the lowest energy that is counted, as in the 2s bands of N, O and F, is left out, so its count can be short.", "Energies are from the valence-band top, and states are counted down to −12 eV, or −17 for Cs 5p. A shell may have gaps between its marks, so its centre is a mean and needn't be a level. Weight in a distant band can pull a mark far out, and the centre too.", "In reality the 5f states of Am are much changed by spin–orbit coupling and by correlation, which are left out, so their figures are only a rough guide.", "The shares of the highest filled and the lowest empty state are means over any states that are degenerate with them. Those within 0.3 eV can differ, since a flatter band nearby can outweigh that state.", "The rest of the states lies in shells that aren't named, such as most elements' outer s, or in no orbital, as between the atoms. Most metals' empty p shells aren't projected on, so their neighbours' counts and shares take in part of that weight.", "The empty d shell of Cs isn't projected on, so the other atoms' shares take in part of that weight.", "The d shell of Am is wide enough to take in part of the neighbours' states, so its weight in the filled states can be too high.", "These states are calculated without spin–orbit coupling, which would split Cs 5p.", "The remaining notes are on the crystal's structure and ground state.", "Rough estimates, from structures that learned potentials relaxed, put some other structures of this formula higher, and DFT didn't calculate them.", "Nearly all the compounds of Am from which the hull is built are copies of like elements' compounds, so a missing competing phase is likelier than usual.", "A partly filled 5f shell has several states in r²SCAN, and a calculation can end in one that is up to 0.1 eV per atom above the lowest, with another gap and another ranking of the magnetic orders. In our tests against measurement, r²SCAN bound trivalent americium too weakly, by about 0.8 eV for each Am atom, and tetravalent by 0.4. So it can make americium divalent where it really isn't.", "r²SCAN puts the filled 5f levels of americium too high and the empty ones too low, so the real gap may be much wider than r²SCAN's, as it was by 1.5 to 2 eV in our tests of three dioxides.", "r²SCAN can choose the wrong magnetic order, or give one to a crystal that really has none."], "caution": "The crystal's structure or ground state is in some doubt; see the notes after the results.", "structure": {"cell": {"a": 4.406, "c": 14.743}, "sites": [["Cs", "4e", 0, 0, 0.3496], ["Am", "2a", 0, 0, 0], ["O", "4c", 0, 0.5, 0], ["O", "4e", 0, 0, 0.1269]], "relaxed_in": "r²SCAN", "starting_structure": "a guess, made by putting other elements into another crystal's structure, with its cell estimated from like compounds, by learned potentials and a fit to DFT's volumes"}, "values": {"filled_shells": {"Cs 5p": {"electrons_per_atom": 5.9, "centre_eV": -7.67, "lower_mark_eV": -8.1, "upper_mark_eV": -6.6}, "Am 6d": {"electrons_per_atom": 1.6, "centre_eV": -3.66, "lower_mark_eV": -7.2, "upper_mark_eV": -2.0}, "Am 5f": {"electrons_per_atom": 5.8, "centre_eV": -2.12, "lower_mark_eV": -3.5, "upper_mark_eV": -0.5}, "O 2p": {"electrons_per_atom": 4.7, "centre_eV": -2.54, "lower_mark_eV": -4.0, "upper_mark_eV": -0.8}}, "shares_within_0.3_eV_of_the_valence_band_top_percent": {"O 2p": 49, "Am 5f": 46, "Am 6d": 1, "the rest": 4}, "shares_within_0.3_eV_of_the_conduction_band_bottom_percent": {"Am 5f": 71, "O 2p": 25, "the rest": 4}, "shares_of_the_highest_filled_state_percent": {"Am 5f": 52, "O 2p": 44, "the rest": 4}, "shares_of_the_lowest_empty_state_percent": {"Am 5f": 80, "O 2p": 17, "the rest": 3}}, "ground_state": {"method": "r²SCAN", "program": "our DFT code", "energy_above_hull_meV_per_atom": 0, "magnetic_order": "antiferromagnetic"}, "notes_on_the_results": {"notes": ["The highest energy at which Cs 5p holds most of the states is −7.29 eV, and the next band begins 2.75 eV above that.", "The remaining notes are on the crystal's structure and ground state.", "The ground state's moments on americium are the spins alone, without the orbital moments that spin–orbit coupling brings. The real moments on americium, and their order, may be quite different, or they may vanish."]}, "run_times": {"this_property": ["Our DFT code, r²SCAN single point with density of states (14 atoms, 196 k-points, 1,183-point k-mesh for the density of states, spin-polarised): 1.8 min on 16 vCPUs (Intel Xeon)."]}}